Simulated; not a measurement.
{"formula": "Zn7In6", "space_group": "R-3m", "property": "orbital make-up of the electronic states", "method": {"name": "r²SCAN, with Löwdin's projections of the states", "program": "our DFT code", "known_error": "In our tests on 61 crystals, our DFT code and VASP agreed within 0.05 eV on a centre and 1 point on a share nine times in ten, but another choice of orbitals often changes a share by 10 to 60% of itself, and typically moves a centre by 0.1 eV, or by 0.3 for an early metal's d and 0.7 for a metal's p."}, "notes": ["Our DFT code projects the states on free atoms' orbitals, made orthogonal by Löwdin's method, and our own script averages over energy, so counts and shares are approximate.", "A shell's centre is the mean energy of the middle 80% of its filled states, over all its element's atoms, and its marks are the means around their 10% and 90% points. Its count includes its share of the bonds, so a formally empty shell has one too.", "In our tests against measurement (in arXiv:1505.05245 and arXiv:2007.11150), r²SCAN put the d states of Zn and Cd 1.6 to 3.2 eV too high.", "Energies are from the Fermi level, and states are counted down to −17 eV. A shell may have gaps between its marks, so its centre is a mean and needn't be a level. Weight in a distant band can pull a mark far out, and the centre too.", "Densities of states are of both spins, and are converged to about 5%, except beside narrow peaks and in dips. Those at the Fermi level are averaged over about 0.1 eV, so beside a steep edge they take in its tail.", "The rest of the states lies in shells that aren't named, such as most elements' outer s, or in no orbital, as between the atoms. Most metals' empty p shells aren't projected on, so their neighbours' counts and shares take in part of that weight.", "These states are calculated without spin–orbit coupling, which would split In 5p."], "caution": "The crystal's structure or ground state is in some doubt; see the notes after the results.", "values": {"filled_shells": {"Zn 3d": {"electrons_per_atom": 10.0, "centre_eV": -7.94, "lower_mark_eV": -8.5, "upper_mark_eV": -7.5}, "In 5s": {"electrons_per_atom": 1.4, "centre_eV": -5.05, "lower_mark_eV": -8.8, "upper_mark_eV": -1.2}, "In 5p": {"electrons_per_atom": 2.3, "centre_eV": -3.55, "lower_mark_eV": -8.0, "upper_mark_eV": -0.6}}, "states_at_the_fermi_level_per_eV_per_atom": 0.32, "mean_states_per_eV_per_atom_in_ranges_from_the_fermi_level": {"−1.5 to 0 eV": 0.32, "−0.3 to 0 eV": 0.32, "0 to 0.3 eV": 0.31, "0 to 1.5 eV": 0.35}, "shares_at_the_fermi_level_percent": {"In 5p": 52, "In 5s": 17, "Zn 3d": 1, "the rest": 30}, "states_at_the_fermi_level_per_eV_per_atom_of_its_element": {"Zn 3d": 0.007, "In 5s": 0.12, "In 5p": 0.36}}, "structure": {"cell": {"a": 4.981, "c": 37.494}, "sites": [["Zn", "3a", 0, 0, 0], ["Zn", "18h", 0.1669, 0.8331, 0.9314], ["In", "6c", 0, 0, 0.1479], ["In", "6c", 0, 0, 0.3544], ["In", "6c", 0, 0, 0.4474]], "relaxed_in": "r²SCAN", "starting_structure": "a calculated one from the Alexandria database"}, "ground_state": {"method": "r²SCAN", "program": "our DFT code", "energy_above_hull_meV_per_atom": 60, "magnetic_order": "none"}, "notes_on_the_results": {"notes": ["Within 1.5 eV of the Fermi level the density of states, per eV and atom and averaged over about 0.1 eV, is highest (0.42) at +1.10 eV. Within 1.5 eV of the Fermi level it is lowest (0.28) at −0.50 eV.", "The remaining notes are on the crystal's structure and ground state.", "The crystal's relaxation moved far from the starting structure."]}, "run_times": {"this_property": ["Our DFT code, r²SCAN single point with density of states (13 atoms, 8×8×8 k-mesh, 15×15×15 k-mesh for the density of states): 39 s on 16 vCPUs (AMD EPYC)."]}}